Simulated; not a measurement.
{"formula": "LaAuOSe", "space_group": "Cmme", "property": "infrared spectrum", "method": {"name": "r²SCAN, from the harmonic vibrations at Γ and the Born charges", "program": "dft", "known_error": "In our tests of r²SCAN on 200 measured infrared and Raman lines of 41 crystals, half of the frequencies were within 1.6% and nine in ten within 7%, soft ones worst, but no intensity was compared with a measurement."}, "notes": ["By symmetry, the optical modes are 2Ag + B1g + 3B2g + 3B3g, seen in Raman spectra alone; 4B1u + 3B2u + 4B3u, seen in infrared spectra alone; and Au, seen in neither.", "Only a few kinds of bond are examined in naming a mode's motion, so it may also stretch others.", "The lines are at their harmonic, transverse frequencies. Stability away from Γ wasn't calculated. Intensities are areas, averaged over directions and for a mole of the formula as it's written. A relative one has the largest as 100, and is null where symmetry forbids the line. Brackets give the direction of the field that is absorbed. Only the main shares of the kinetic energy are given.", "The values leave out spin–orbit coupling.", "The remaining notes are on the crystal's structure and ground state.", "In our tests on compounds of Rh, Ir, Pd, Pt or Au with oxygen or a halogen, the gap in r²SCAN was typically 30 to 50% narrower than HSE06's, which may itself be too wide."], "caution": "Some of these results are doubtful; see the notes after them.", "structure": {"cell": {"a": 5.89, "b": 5.915, "c": 9.538}, "sites": [["La", "4g", 0, 0.25, 0.3747], ["Au", "4e", 0.25, 0.25, 0], ["O", "4b", 0.25, 0, 0.5], ["Se", "4g", 0, 0.25, 0.7895]], "relaxed_in": "r²SCAN", "starting_structure": "a calculated one from the Open Quantum Materials Database"}, "values": {"infrared_active_lines": 11, "strongest_line_cm-1": 425, "its_intensity_km_per_mol": 855, "total_intensity_km_per_mol": 2725, "highest_polar_longitudinal_frequency_cm-1": 514, "lines": [{"frequency_cm-1": 40, "symmetry": "B2u (∥ b)", "relative_intensity": 0, "raman_active": false, "kinetic_energy": "Au 51%, La 42%"}, {"frequency_cm-1": 46, "symmetry": "B3u (∥ a)", "relative_intensity": 0, "raman_active": false, "kinetic_energy": "Au 63%, La 33%"}, {"frequency_cm-1": 62, "symmetry": "B1u (∥ c)", "relative_intensity": 0, "raman_active": false, "kinetic_energy": "Au 62%, La 35%"}, {"frequency_cm-1": 74, "symmetry": "B3g", "relative_intensity": null, "raman_active": true, "kinetic_energy": "Se 88%"}, {"frequency_cm-1": 74, "symmetry": "B3u (∥ a)", "relative_intensity": 2, "raman_active": false, "kinetic_energy": "Au 52%, La 25%, Se 21%"}, {"frequency_cm-1": 85, "symmetry": "B1u (∥ c)", "relative_intensity": 5, "raman_active": false, "kinetic_energy": "Au 52%, La 26%, Se 21%"}, {"frequency_cm-1": 88, "symmetry": "Au", "relative_intensity": null, "raman_active": false, "kinetic_energy": "Au 100%"}, {"frequency_cm-1": 99, "symmetry": "B2u (∥ b)", "relative_intensity": 9, "raman_active": false, "kinetic_energy": "Se 78%, La 17%"}, {"frequency_cm-1": 116, "symmetry": "B2g", "relative_intensity": null, "raman_active": true, "kinetic_energy": "La 91%"}, {"frequency_cm-1": 123, "symmetry": "B3g", "relative_intensity": null, "raman_active": true, "kinetic_energy": "La 88%"}, {"frequency_cm-1": 149, "symmetry": "B2g", "relative_intensity": null, "raman_active": true, "kinetic_energy": "Se 91%"}, {"frequency_cm-1": 176, "symmetry": "Ag", "relative_intensity": null, "raman_active": true, "kinetic_energy": "La 90%"}, {"frequency_cm-1": 178, "symmetry": "B3u (∥ a)", "relative_intensity": 14, "raman_active": false, "kinetic_energy": "Se 59%, Au 39%", "motion": "stretches Au–Se"}, {"frequency_cm-1": 209, "symmetry": "Ag", "relative_intensity": null, "raman_active": true, "kinetic_energy": "Se 90%", "motion": "stretches Au–Se"}, {"frequency_cm-1": 220, "symmetry": "B1u (∥ c)", "relative_intensity": 16, "raman_active": false, "kinetic_energy": "Se 57%, Au 40%", "motion": "stretches Au–Se"}, {"frequency_cm-1": 271, "symmetry": "B2u (∥ b)", "relative_intensity": 89, "raman_active": false, "kinetic_energy": "O 91%", "motion": "stretches La–O"}, {"frequency_cm-1": 282, "symmetry": "B3u (∥ a)", "relative_intensity": 84, "raman_active": false, "kinetic_energy": "O 91%", "motion": "stretches La–O"}, {"frequency_cm-1": 300, "symmetry": "B1g", "relative_intensity": null, "raman_active": true, "kinetic_energy": "O 100%", "motion": "stretches La–O"}, {"frequency_cm-1": 398, "symmetry": "B2g", "relative_intensity": null, "raman_active": true, "kinetic_energy": "O 100%", "motion": "stretches La–O"}, {"frequency_cm-1": 403, "symmetry": "B3g", "relative_intensity": null, "raman_active": true, "kinetic_energy": "O 100%", "motion": "stretches La–O"}, {"frequency_cm-1": 425, "symmetry": "B1u (∥ c)", "relative_intensity": 100, "raman_active": false, "kinetic_energy": "O 91%", "motion": "stretches La–O"}]}, "ground_state": {"method": "r²SCAN", "program": "dft", "energy_above_hull_meV_per_atom": 0, "magnetic_order": "none"}, "notes_on_the_results": {"notes": ["The second strongest line, at 271 cm⁻¹, is 89% as strong as the strongest, so a small error could make them change places.", "The Born charges, as means over directions and each element's atoms, are 4.71 for La, 0.74 for Au, −3.37 for O and −2.09 for Se. A line's dipole needn't follow from the mean Born charges, since their principal values run from −0.04 to 1.53 for Au."]}, "run_times": {"this_property": ["r²SCAN DFPT Γ-point phonons, permittivity and Born charges with their ground state (8 atoms, 128 k-points, 432-point k-mesh for the density and further k-points of its own for the field's response): 51 s on 16 vCPUs (AMD EPYC)."]}}